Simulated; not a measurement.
{"series": "Selective deposition: Hf(NMe₂)₄ [tetrakis(dimethylamido)hafnium], with no inhibitor, on two surfaces. The first is each member in turn, and the second is amorphous HfO₂ with 6.7 OH per nm²", "what_changes": "the first surface", "about": "These values are gathered from the members' own records, and the series may have further members that aren't given here. A pair of members is compared in the methods that have both. The methods disagree on it if two put it in opposite orders, each by more than any stated margin, and it's otherwise too close to tell if one is within that margin. Signs are counted likewise. A percentage is null where the mean size is within the margin. Agreement between methods doesn't show that they're right.", "quantities": [{"quantity": "log₁₀ of the precursor's uptake on the first surface over that on the second, at 250 °C", "methods_and_checks": ["Plane-wave PAW DFT, on periodic slabs. Learned potentials quenched any glass and proposed the poses and paths, and r²SCAN+rVV10 refined the lowest, so it gives the structures, bond lengths and charges. The other functionals' energies are single points on those structures, with hybrids only where the slab has a gap. A lower pose or path may exist, and only a few sorts of first reaction were searched. Rates are by transition-state theory, with the precursor at 10 Pa, and some vibrations only estimated. They can't exceed the collisions, so methods that reach that limit agree whatever their barriers. The precursor's uptake is how often an empty site gains it for at least a second. Where the bound molecule stays that long, every collision is assumed to count, less any that a calculated saddle before that state turns back. Otherwise it's the collisions times the chance of its likeliest reaction that leaves its central atom there. It has a range where a product can fall back or carry that atom off, or where the whole molecule, if it ignored its neighbours, would fill most sites but leaves within a second, as the further step that uses that state up takes a second or no time. Where r²SCAN+rVV10 has a by-product leave within that second, its calculated exit is the further step, and gives no range. A method that gives a member such a range has no value for it, so the tallies leave it out, and can overstate the agreement. An H that splits off on a metal is assumed not to return. rev-vdW-DF2 and optB88-vdW are close kin, so their agreement shows little. A star marks what is bound to the surface, and ·H a molecule or ligand that has taken up a hydrogen. This method's transition states missed our check against measurements: r²SCAN+rVV10 put 18 of 19, mostly of small molecules on silicon and metals, lower against the gas than experiments do, and was off by 0.38 eV on average (76% of their mean size, or 3.7 decades in a rate at 250 °C), and rev-vdW-DF2 by 0.30 eV (59%). A second check judged r²SCAN+rVV10's mean errors by pass marks that we fixed beforehand. Its measurements are mostly of small molecules, and its desorptions mostly of weakly bound ones, near 200 K. The 55 free-energy barriers to desorption from metals were 22% off, mostly too high, which passes, but is no better than guessing one value for all (rev-vdW-DF2 was 30% off, mostly too low, and misses). Without Au and Ag r²SCAN+rVV10's error is 32%, which would miss. The 31 on bare oxides and graphite were 18% off, which passes (rev-vdW-DF2 was 29% off, and misses). The 20 prefactors of desorption were 1.5 decades off, mostly too high, which only just passes, but is no better than guessing one value for all. The 16 free-energy barriers to a first reaction on metals were 26% off, mostly too low, which misses (rev-vdW-DF2 was 26% off, mostly too low, and misses). The 14 free-energy barriers to a layer's decomposition on metals were 51% off, mostly too high, which misses, and is no better than guessing one value for all (rev-vdW-DF2 was 50% off, and misses). The worst was four times too high, in a perfect layer that left its fragments no free site, and 3 more layers gave no value. The 10 chances that a precursor reacts at a collision were 4.2 decades off, too high in 8, which misses, and is no better than guessing one value for all (rev-vdW-DF2 was 4.0 decades off, too high in 8, and misses). About half of those references are our estimates from the dose that saturates a face, whereas the calculation is for its best site. The 12 chances that H₂ or CH₄ reacts at a collision with a metal were 1.6 decades off, too high in 12, which passes (rev-vdW-DF2 was 1.0 decades off, too high in 10, and passes). The 43 full layers' densities were 27% off, which misses. On metals the outcome was right for 42 of 43 molecules that react on heating, and 18 of 27 that leave whole, which misses. Another 5 of its slowest cases hadn't ended. No rate was checked for a precursor of Mo, Ru or Hf, on a native oxide, or for any precursor on a layer. Such calculations failed our test of whether they predict a measured selectivity. A kinetic rule, which we fixed beforehand, turned their energies into a call of growth on one surface, on the other, or with no selectivity. It was right for 22 of 50 published cases (44%), where always saying “no selectivity” is right for 25. Of the 25 selective cases it got 6 and had 3 backwards, and it called 9 of the other 25 selective. Where all the functionals agreed it was right for 19 of 38. On 24 further cases it got 11, as does that same guess. This tests the slabs, the energies and that rule together, and says nothing of any one energy's accuracy. The simpler comparisons of rates that are given here weren't tested themselves, and neither they nor the methods' agreement should be read as a forecast of whether or where a film grows. Each surface is one small, ideal patch, which is taken to stay as it is. A rate is that of the most reactive site that was found, however scarce, so a face with few such sites can seem as reactive as one with many. Steps, grain boundaries, dirt, later reactions, the precursor's decomposition in the gas and the growth of nuclei are left out, so a ratio of first steps' rates isn't a film's selectivity."], "members": [{"member": "Ge(100)-(2×1), with one H on each dimer atom", "note": "By r²SCAN+rVV10, on H-terminated Ge the precursor is taken up by reacting (Ge–H* + Hf(NMe₂)₄ → Ge–Hf(NMe₂)₃* + HNMe₂), at about 10^1 s⁻¹. On H-terminated Ge every H is taken to stay, but some may leave as H₂ at this temperature, and the uptake at the freed atoms, which is left out, could be far faster and so overturn any lead of the other face's. On HfO₂ the precursor is taken up by reacting (O–H* + Hf(NMe₂)₄ → O–Hf(NMe₂)₃* + HNMe₂), at about 10^4 s⁻¹. Its calculated uptake is at least tenfold faster on HfO₂ by all 5 methods. It's over 1 s⁻¹ on both by r²SCAN+rVV10, rev-vdW-DF2, optB88-vdW and HSE06-D3(BJ). Its binding on HfO₂ has these doubts. The face has rearranged under the bound molecule, in that 1 of its Hf–O bonds parted. The binding includes that, and no barrier to it was searched for. Its reaction on HfO₂ has these doubts. Another proposed path, which might be lower, came to nothing in DFT. Our H-terminated Ge(100) is taken to keep all its H, but a dimer's loss of H₂ costs only 1.3 eV on average in r²SCAN+rVV10. So a hot face has some bare dimers, whose reactions are left out, and can outweigh those that are given.", "r²SCAN+rVV10": -3.3, "rev-vdW-DF2": -3.6, "optB88-vdW": -1.6, "HSE06-D3(BJ)": -2.3, "ωB97M-V": -4.7}, {"member": "Mo(110), with half a layer of O in threefold hollows (2×1)", "note": "By r²SCAN+rVV10, on O-covered Mo the precursor binds by 3.4 eV and stays, and is assumed to be taken up at every collision, which is an upper limit, as any barrier on its way in is left out. On O-covered Mo its bound state already has a bond far longer than in the gas, and so is partly reacted. On HfO₂ the precursor is taken up by reacting (O–H* + Hf(NMe₂)₄ → O–Hf(NMe₂)₃* + HNMe₂), at about 10^4 s⁻¹. Its calculated uptake is within tenfold on the two by all 3 methods. It's over 1 s⁻¹ on both by all 3 methods. Its binding on O-covered Mo has these doubts. The bound molecule has a bond far longer than in the gas (Hf–N, by 20%), so it's only loosely called whole. Its binding on HfO₂ has these doubts. The face has rearranged under the bound molecule, in that 1 of its Hf–O bonds parted. The binding includes that, and no barrier to it was searched for. Its reaction on HfO₂ has these doubts. Another proposed path, which might be lower, came to nothing in DFT.", "r²SCAN+rVV10": 0.0, "rev-vdW-DF2": 0.0, "optB88-vdW": 0.0}, {"member": "Ru(0001), with a full layer of H in fcc hollows", "note": "By r²SCAN+rVV10, on H-covered Ru the precursor is taken up by reacting (Hf(NMe₂)₄ → HfC₈H₂₄N₄(H)*, with what it took from the face in brackets, and then C₂H₇N leaves to the gas, taking the face's H with it), at about 10^2 s⁻¹. On H-covered Ru part of that reaction's way has no calculated top, so the rate may be too high. On H-covered Ru every H is taken to stay, but some may leave as H₂ at this temperature, and the uptake at the freed atoms, which is left out, could be far faster and so overturn any lead of the other face's. On HfO₂ the precursor is taken up by reacting (O–H* + Hf(NMe₂)₄ → O–Hf(NMe₂)₃* + HNMe₂), at about 10^4 s⁻¹. Its calculated uptake is at least tenfold faster on HfO₂ by all 3 methods. It's over 1 s⁻¹ on both by all 3 methods. Its binding on H-covered Ru has these doubts. A ligand's leaving with one of the face's H wasn't among the sorts that were searched, and its top might be lower. Its reaction on H-covered Ru has these doubts. Its by-product was taken away and the rest relaxed. A short scan of any bond that held it met nothing harder than the reaction itself, but no saddle was searched for, so the rate is an upper limit. Its reaction energy is that of a lower form of the product, to which no way was calculated. Its binding on HfO₂ has these doubts. The face has rearranged under the bound molecule, in that 1 of its Hf–O bonds parted. The binding includes that, and no barrier to it was searched for. Its reaction on HfO₂ has these doubts. Another proposed path, which might be lower, came to nothing in DFT.", "r²SCAN+rVV10": -2.2, "rev-vdW-DF2": -3.6, "optB88-vdW": -1.1}, {"member": "Ru(0001), with a quarter layer of O in hcp hollows (2×2)", "note": "By r²SCAN+rVV10, on O-covered Ru the precursor binds by 3.2 eV and stays, and is assumed to be taken up at every collision, which is an upper limit, as any barrier on its way in is left out. On HfO₂ the precursor is taken up by reacting (O–H* + Hf(NMe₂)₄ → O–Hf(NMe₂)₃* + HNMe₂), at about 10^4 s⁻¹. Its calculated uptake is within tenfold on the two by all 3 methods. It's over 1 s⁻¹ on both by all 3 methods. Its binding on O-covered Ru has these doubts. The bound molecule comes within 2.5 Å of its periodic image, so its energy includes that contact. Its binding on HfO₂ has these doubts. The face has rearranged under the bound molecule, in that 1 of its Hf–O bonds parted. The binding includes that, and no barrier to it was searched for. Its reaction on HfO₂ has these doubts. Another proposed path, which might be lower, came to nothing in DFT.", "r²SCAN+rVV10": 0.0, "rev-vdW-DF2": 0.0, "optB88-vdW": 0.0}, {"member": "Si₀.₅Ge₀.₅(100), with OH on each dimer's Si and H on its Ge, on alternate sides of the row", "note": "By r²SCAN+rVV10, on hydroxylated SiGe the precursor is taken up by reacting (O–H* + Hf(NMe₂)₄ → O–Hf(NMe₂)₃* + HNMe₂), at about 10^4 s⁻¹. On hydroxylated SiGe DFT didn't search for a barrier on the way to that path's start, so the rate may be too high. On HfO₂ the precursor is taken up by reacting (O–H* + Hf(NMe₂)₄ → O–Hf(NMe₂)₃* + HNMe₂), at about 10^4 s⁻¹. Its calculated uptake is within tenfold on the two by all 5 methods. It's over 1 s⁻¹ on both by all 5 methods. Its binding on HfO₂ has these doubts. The face has rearranged under the bound molecule, in that 1 of its Hf–O bonds parted. The binding includes that, and no barrier to it was searched for. Its reaction on HfO₂ has these doubts. Another proposed path, which might be lower, came to nothing in DFT.", "r²SCAN+rVV10": 0.0, "rev-vdW-DF2": 0.0, "optB88-vdW": 0.0, "HSE06-D3(BJ)": 0.0, "ωB97M-V": 0.0}, {"member": "Si₀.₅Ge₀.₅(100)-(2×1), with one H on each dimer atom", "note": "By r²SCAN+rVV10, on H-terminated SiGe the precursor is taken up by reacting (Ge–H* + Hf(NMe₂)₄ → Ge–Hf(NMe₂)₃* + HNMe₂), at about 10^1 s⁻¹. On H-terminated SiGe every H is taken to stay, but some may leave as H₂ at this temperature, and the uptake at the freed atoms, which is left out, could be far faster and so overturn any lead of the other face's. On HfO₂ the precursor is taken up by reacting (O–H* + Hf(NMe₂)₄ → O–Hf(NMe₂)₃* + HNMe₂), at about 10^4 s⁻¹. Its calculated uptake is at least tenfold faster on HfO₂ by all 5 methods. It's over 1 s⁻¹ on both by r²SCAN+rVV10, rev-vdW-DF2, optB88-vdW and HSE06-D3(BJ). Its binding on HfO₂ has these doubts. The face has rearranged under the bound molecule, in that 1 of its Hf–O bonds parted. The binding includes that, and no barrier to it was searched for. Its reaction on HfO₂ has these doubts. Another proposed path, which might be lower, came to nothing in DFT. Our H-terminated SiGe(100) is taken to keep all its H, but a dimer's loss of H₂ costs only 1.7 eV on average in r²SCAN+rVV10. So a hot face has some bare dimers, whose reactions are left out, and can outweigh those that are given.", "r²SCAN+rVV10": -3.5, "rev-vdW-DF2": -3.7, "optB88-vdW": -1.8, "HSE06-D3(BJ)": -2.5, "ωB97M-V": -4.8}, {"member": "TiN(111), with a full layer of F in the places of the next N", "note": "By r²SCAN+rVV10, on F-covered TiN the precursor soon desorbs, and has no reaction, as far as our few DFT runs show, that leaves its central atom there. On HfO₂ the precursor is taken up by reacting (O–H* + Hf(NMe₂)₄ → O–Hf(NMe₂)₃* + HNMe₂), at about 10^4 s⁻¹. Its binding on HfO₂ has these doubts. The face has rearranged under the bound molecule, in that 1 of its Hf–O bonds parted. The binding includes that, and no barrier to it was searched for. Its reaction on HfO₂ has these doubts. Another proposed path, which might be lower, came to nothing in DFT."}, {"member": "TiN(111), with a full layer of NH in the places of the next N", "note": "By r²SCAN+rVV10, on NH-covered TiN the precursor is taken up by reacting (N–H* + Hf(NMe₂)₄ → N–Hf(NMe₂)₃* + HNMe₂), at about 10^-3 s⁻¹. On HfO₂ the precursor is taken up by reacting (O–H* + Hf(NMe₂)₄ → O–Hf(NMe₂)₃* + HNMe₂), at about 10^4 s⁻¹. Its calculated uptake is at least tenfold faster on HfO₂ by all 3 methods. Its reaction on NH-covered TiN has these doubts. A neighbouring proton served, and at the path's end its group hasn't got the reacting group's own in return. On its path the molecule comes near its periodic image, so the values include that contact. Its binding on HfO₂ has these doubts. The face has rearranged under the bound molecule, in that 1 of its Hf–O bonds parted. The binding includes that, and no barrier to it was searched for. Its reaction on HfO₂ has these doubts. Another proposed path, which might be lower, came to nothing in DFT.", "r²SCAN+rVV10": -7.5, "rev-vdW-DF2": -10.1, "optB88-vdW": -6.9}, {"member": "TiN(111), with a full layer of O in the places of the next N, and H on one O in three", "note": "By r²SCAN+rVV10, on oxidised TiN the precursor is taken up by reacting (O–H* + Hf(NMe₂)₄ → O–Hf(NMe₂)₃* + HNMe₂, with further changes of bonds), at about 10^4 s⁻¹. On oxidised TiN DFT didn't search for a barrier on the way to that path's start, so the rate may be too high. On HfO₂ the precursor is taken up by reacting (O–H* + Hf(NMe₂)₄ → O–Hf(NMe₂)₃* + HNMe₂), at about 10^4 s⁻¹. Its calculated uptake is within tenfold on the two by all 3 methods. It's over 1 s⁻¹ on both by all 3 methods. Its binding on oxidised TiN has these doubts. The search for poses also met a reacted state (Hf(NMe₂)₄ → HfC₈H₂₄N₄(H₂)*, with what it took from the face in brackets) at about -3.7 eV in r²SCAN+rVV10, below the bound molecule and every product on the surface that is given. No path to it is given, so the molecule may be held more firmly than these values and rates suggest. Its reaction on oxidised TiN has these doubts. Bonds other than its own changed too, and the energies include that. On its path the molecule comes near its periodic image, so the values include that contact. Its binding on HfO₂ has these doubts. The face has rearranged under the bound molecule, in that 1 of its Hf–O bonds parted. The binding includes that, and no barrier to it was searched for. Its reaction on HfO₂ has these doubts. Another proposed path, which might be lower, came to nothing in DFT. Our oxidised TiN ends in a closed, ordered layer, in which each O is bonded to three Ti, with no terminal OH or open Ti. In r²SCAN+rVV10 at 250 °C, eight inhibitors reacted 3 to 26 decades more slowly on it than on our amorphous TiO₂, so a real, disordered oxide on TiN may be far more reactive.", "r²SCAN+rVV10": 0.0, "rev-vdW-DF2": 0.0, "optB88-vdW": 0.0}, {"member": "W(110), with half a layer of O in threefold hollows (2×1)", "note": "By r²SCAN+rVV10, on O-covered W the precursor binds by 3.1 eV and stays, and is assumed to be taken up at every collision, which is an upper limit, as any barrier on its way in is left out. On O-covered W its bound state already has a bond far longer than in the gas, and so is partly reacted. On HfO₂ the precursor is taken up by reacting (O–H* + Hf(NMe₂)₄ → O–Hf(NMe₂)₃* + HNMe₂), at about 10^4 s⁻¹. Its calculated uptake is within tenfold on the two by all 3 methods. It's over 1 s⁻¹ on both by all 3 methods. Its binding on O-covered W has these doubts. The bound molecule has a bond far longer than in the gas (Hf–N, by 21%), so it's only loosely called whole. Its binding on HfO₂ has these doubts. The face has rearranged under the bound molecule, in that 1 of its Hf–O bonds parted. The binding includes that, and no barrier to it was searched for. Its reaction on HfO₂ has these doubts. Another proposed path, which might be lower, came to nothing in DFT.", "r²SCAN+rVV10": 0.0, "rev-vdW-DF2": 0.0, "optB88-vdW": 0.0}, {"member": "a disordered RuO₂ layer on Ru(0001), with 3.8 OH per nm² (a model of ruthenium's native oxide)", "note": "By r²SCAN+rVV10, on oxidised Ru the precursor binds by 3.8 eV and stays, and is assumed to be taken up at every collision, which is an upper limit, as any barrier on its way in is left out. On oxidised Ru the face has to rearrange to reach its bound state. On HfO₂ the precursor is taken up by reacting (O–H* + Hf(NMe₂)₄ → O–Hf(NMe₂)₃* + HNMe₂), at about 10^4 s⁻¹. Its calculated uptake is within tenfold on the two by all 3 methods. It's over 1 s⁻¹ on both by all 3 methods. Its binding on oxidised Ru has these doubts. The face has rearranged under the bound molecule, in that 1 of its Ru–O bonds parted. The binding includes that, and no barrier to it was searched for. In r²SCAN+rVV10 the sizes of the face's moments grow by 3 μB in all under the bound molecule, and the binding includes that change. The single point of the bound molecule has a force of 0.17 eV/Å, where the run that made its structure had 0.02. Its binding on HfO₂ has these doubts. The face has rearranged under the bound molecule, in that 1 of its Hf–O bonds parted. The binding includes that, and no barrier to it was searched for. Its reaction on HfO₂ has these doubts. Another proposed path, which might be lower, came to nothing in DFT.", "r²SCAN+rVV10": 0.0, "rev-vdW-DF2": 0.0, "optB88-vdW": 0.0}, {"member": "amorphous MoO₃ with 4.1 OH per nm² (a model of molybdenum's native oxide)", "note": "By r²SCAN+rVV10, on oxidised Mo the precursor is taken up by reacting (O–H* + Hf(NMe₂)₄ → O–Hf(NMe₂)₃* + HNMe₂), at about 10^4 s⁻¹. On oxidised Mo DFT didn't search for a barrier on the way to that path's start, so the rate may be too high. On HfO₂ the precursor is taken up by reacting (O–H* + Hf(NMe₂)₄ → O–Hf(NMe₂)₃* + HNMe₂), at about 10^4 s⁻¹. Its calculated uptake is within tenfold on the two by all 4 methods. It's over 1 s⁻¹ on both by all 4 methods. Its binding on oxidised Mo has these doubts. In r²SCAN+rVV10 both the bound molecule and the face have gained spin, so an electron has probably moved between them, and the binding includes that. D3's coefficients for Mo switch near these structures, by a step of about 0.17 eV for each such atom, so HSE06-D3(BJ)'s values are less sure. Its reaction on oxidised Mo has these doubts. Its binding on HfO₂ has these doubts. The face has rearranged under the bound molecule, in that 1 of its Hf–O bonds parted. The binding includes that, and no barrier to it was searched for. Its reaction on HfO₂ has these doubts. Another proposed path, which might be lower, came to nothing in DFT.", "r²SCAN+rVV10": 0.0, "rev-vdW-DF2": 0.0, "optB88-vdW": 0.0, "HSE06-D3(BJ)": 0.0}, {"member": "amorphous WO₃ with 4.1 OH per nm² (a model of tungsten's native oxide)", "note": "By r²SCAN+rVV10, on oxidised W the precursor is taken up by reacting (Hf(NMe₂)₄ → HfC₈H₂₄N₄(H₂)*, with what it took from the face in brackets), at about 10^4 s⁻¹. On oxidised W DFT didn't search for a barrier on the way to that path's start, so the rate may be too high. On HfO₂ the precursor is taken up by reacting (O–H* + Hf(NMe₂)₄ → O–Hf(NMe₂)₃* + HNMe₂), at about 10^4 s⁻¹. Its calculated uptake is within tenfold on the two by all 4 methods. It's over 1 s⁻¹ on both by all 4 methods. Its binding on oxidised W has these doubts. D3's coefficients for W switch near these structures, by a step of about 0.13 eV for each such atom, so HSE06-D3(BJ)'s values are less sure. Its binding on HfO₂ has these doubts. The face has rearranged under the bound molecule, in that 1 of its Hf–O bonds parted. The binding includes that, and no barrier to it was searched for. Its reaction on HfO₂ has these doubts. Another proposed path, which might be lower, came to nothing in DFT.", "r²SCAN+rVV10": 0.0, "rev-vdW-DF2": 0.0, "optB88-vdW": 0.0, "HSE06-D3(BJ)": 0.0}, {"member": "bare C54-TiSi₂(001)", "note": "By r²SCAN+rVV10, on TiSi₂(001) the precursor binds by 3.5 eV and stays, and is assumed to be taken up at every collision, which is an upper limit, as any barrier on its way in is left out. On HfO₂ the precursor is taken up by reacting (O–H* + Hf(NMe₂)₄ → O–Hf(NMe₂)₃* + HNMe₂), at about 10^4 s⁻¹. Its calculated uptake is within tenfold on the two by all 3 methods. It's over 1 s⁻¹ on both by all 3 methods. Its binding on HfO₂ has these doubts. The face has rearranged under the bound molecule, in that 1 of its Hf–O bonds parted. The binding includes that, and no barrier to it was searched for. Its reaction on HfO₂ has these doubts. Another proposed path, which might be lower, came to nothing in DFT.", "r²SCAN+rVV10": 0.0, "rev-vdW-DF2": 0.0, "optB88-vdW": 0.0}, {"member": "bare CoSi₂(111), ending in a Si–Co–Si trilayer", "note": "By r²SCAN+rVV10, on CoSi₂(111) the precursor binds by 3.9 eV and stays, and is assumed to be taken up at every collision, which is an upper limit, as any barrier on its way in is left out. On HfO₂ the precursor is taken up by reacting (O–H* + Hf(NMe₂)₄ → O–Hf(NMe₂)₃* + HNMe₂), at about 10^4 s⁻¹. Its calculated uptake is within tenfold on the two by all 3 methods. It's over 1 s⁻¹ on both by all 3 methods. Its binding on HfO₂ has these doubts. The face has rearranged under the bound molecule, in that 1 of its Hf–O bonds parted. The binding includes that, and no barrier to it was searched for. Its reaction on HfO₂ has these doubts. Another proposed path, which might be lower, came to nothing in DFT.", "r²SCAN+rVV10": 0.0, "rev-vdW-DF2": 0.0, "optB88-vdW": 0.0}, {"member": "bare Ir(111)", "note": "By r²SCAN+rVV10, on Ir(111) the precursor binds by 4.1 eV and stays, and is assumed to be taken up at every collision, which is an upper limit, as any barrier on its way in is left out. On HfO₂ the precursor is taken up by reacting (O–H* + Hf(NMe₂)₄ → O–Hf(NMe₂)₃* + HNMe₂), at about 10^4 s⁻¹. Its calculated uptake is within tenfold on the two by all 3 methods. It's over 1 s⁻¹ on both by all 3 methods. Its binding on HfO₂ has these doubts. The face has rearranged under the bound molecule, in that 1 of its Hf–O bonds parted. The binding includes that, and no barrier to it was searched for. Its reaction on HfO₂ has these doubts. Another proposed path, which might be lower, came to nothing in DFT.", "r²SCAN+rVV10": 0.0, "rev-vdW-DF2": 0.0, "optB88-vdW": 0.0}, {"member": "bare Mo(110)", "note": "By r²SCAN+rVV10, on Mo(110) the precursor binds by 3.7 eV and stays, and is assumed to be taken up at every collision, which is an upper limit, as any barrier on its way in is left out. On HfO₂ the precursor is taken up by reacting (O–H* + Hf(NMe₂)₄ → O–Hf(NMe₂)₃* + HNMe₂), at about 10^4 s⁻¹. Its calculated uptake is within tenfold on the two by all 3 methods. It's over 1 s⁻¹ on both by all 3 methods. Its binding on HfO₂ has these doubts. The face has rearranged under the bound molecule, in that 1 of its Hf–O bonds parted. The binding includes that, and no barrier to it was searched for. Its reaction on HfO₂ has these doubts. Another proposed path, which might be lower, came to nothing in DFT.", "r²SCAN+rVV10": 0.0, "rev-vdW-DF2": 0.0, "optB88-vdW": 0.0}, {"member": "bare NiAl(110)", "note": "By r²SCAN+rVV10, on NiAl(110) the precursor is taken up by reacting (Hf(NMe₂)₄ → C₈H₂₃HfN₄* + H*, by C–H scission), at about 10^4 s⁻¹. On NiAl(110) that holds only if the H that it loses doesn't return. On HfO₂ the precursor is taken up by reacting (O–H* + Hf(NMe₂)₄ → O–Hf(NMe₂)₃* + HNMe₂), at about 10^4 s⁻¹. Its calculated uptake is within tenfold on the two by all 3 methods. It's over 1 s⁻¹ on both by all 3 methods. Its binding on NiAl(110) has these doubts. The bound molecule comes within 2.1 Å of its periodic image, so its energy includes that contact. Its reaction on NiAl(110) has these doubts. On its path the molecule comes near its periodic image, so the values include that contact. Its reaction energy is that of a lower form of the product, to which no way was calculated. Its binding on HfO₂ has these doubts. The face has rearranged under the bound molecule, in that 1 of its Hf–O bonds parted. The binding includes that, and no barrier to it was searched for. Its reaction on HfO₂ has these doubts. Another proposed path, which might be lower, came to nothing in DFT.", "r²SCAN+rVV10": 0.0, "rev-vdW-DF2": -0.1, "optB88-vdW": 0.0}, {"member": "bare NiSi(010), in the setting Pnma, whose b is the shortest axis", "note": "By r²SCAN+rVV10, on NiSi(010) the precursor binds by 3.7 eV and stays, and is assumed to be taken up at every collision, which is an upper limit, as any barrier on its way in is left out. On HfO₂ the precursor is taken up by reacting (O–H* + Hf(NMe₂)₄ → O–Hf(NMe₂)₃* + HNMe₂), at about 10^4 s⁻¹. Its calculated uptake is within tenfold on the two by all 3 methods. It's over 1 s⁻¹ on both by all 3 methods. Its binding on NiSi(010) has these doubts. The bound molecule comes within 2.1 Å of its periodic image, so its energy includes that contact. Its binding on HfO₂ has these doubts. The face has rearranged under the bound molecule, in that 1 of its Hf–O bonds parted. The binding includes that, and no barrier to it was searched for. Its reaction on HfO₂ has these doubts. Another proposed path, which might be lower, came to nothing in DFT.", "r²SCAN+rVV10": 0.0, "rev-vdW-DF2": 0.0, "optB88-vdW": 0.0}, {"member": "bare Pt(111)", "note": "By r²SCAN+rVV10, on Pt(111) the precursor binds by 4.3 eV and stays, and is assumed to be taken up at every collision, which is an upper limit, as any barrier on its way in is left out. On HfO₂ the precursor is taken up by reacting (O–H* + Hf(NMe₂)₄ → O–Hf(NMe₂)₃* + HNMe₂), at about 10^4 s⁻¹. Its calculated uptake is within tenfold on the two by all 3 methods. It's over 1 s⁻¹ on both by all 3 methods. Its binding on Pt(111) has these doubts. The program warned of the electronic state or energy of the bound molecule (unconfirmed nonmagnetic state). Its binding on HfO₂ has these doubts. The face has rearranged under the bound molecule, in that 1 of its Hf–O bonds parted. The binding includes that, and no barrier to it was searched for. Its reaction on HfO₂ has these doubts. Another proposed path, which might be lower, came to nothing in DFT.", "r²SCAN+rVV10": 0.0, "rev-vdW-DF2": 0.0, "optB88-vdW": 0.0}, {"member": "bare Rh(111)", "note": "By r²SCAN+rVV10, on Rh(111) the precursor binds by 4.1 eV and stays, and is assumed to be taken up at every collision, which is an upper limit, as any barrier on its way in is left out. On HfO₂ the precursor is taken up by reacting (O–H* + Hf(NMe₂)₄ → O–Hf(NMe₂)₃* + HNMe₂), at about 10^4 s⁻¹. Its calculated uptake is within tenfold on the two by all 3 methods. It's over 1 s⁻¹ on both by all 3 methods. Its binding on Rh(111) has these doubts. The bound molecule comes within 2.8 Å of its periodic image, so its energy includes that contact. Its binding on HfO₂ has these doubts. The face has rearranged under the bound molecule, in that 1 of its Hf–O bonds parted. The binding includes that, and no barrier to it was searched for. Its reaction on HfO₂ has these doubts. Another proposed path, which might be lower, came to nothing in DFT.", "r²SCAN+rVV10": 0.0, "rev-vdW-DF2": 0.0, "optB88-vdW": 0.0}, {"member": "bare Ru(0001)", "note": "By r²SCAN+rVV10, on Ru(0001) the precursor binds by 4.0 eV and stays, and is assumed to be taken up at every collision, which is an upper limit, as any barrier on its way in is left out. On HfO₂ the precursor is taken up by reacting (O–H* + Hf(NMe₂)₄ → O–Hf(NMe₂)₃* + HNMe₂), at about 10^4 s⁻¹. Its calculated uptake is within tenfold on the two by all 3 methods. It's over 1 s⁻¹ on both by all 3 methods. Its binding on Ru(0001) has these doubts. The bound molecule comes within 2.8 Å of its periodic image, so its energy includes that contact. Its binding on HfO₂ has these doubts. The face has rearranged under the bound molecule, in that 1 of its Hf–O bonds parted. The binding includes that, and no barrier to it was searched for. Its reaction on HfO₂ has these doubts. Another proposed path, which might be lower, came to nothing in DFT.", "r²SCAN+rVV10": 0.0, "rev-vdW-DF2": 0.0, "optB88-vdW": 0.0}, {"member": "bare Ru(10-10)", "note": "By r²SCAN+rVV10, on Ru(10-10) the precursor binds by 4.6 eV and stays, and is assumed to be taken up at every collision, which is an upper limit, as any barrier on its way in is left out. On HfO₂ the precursor is taken up by reacting (O–H* + Hf(NMe₂)₄ → O–Hf(NMe₂)₃* + HNMe₂), at about 10^4 s⁻¹. Its calculated uptake is within tenfold on the two by all 3 methods. It's over 1 s⁻¹ on both by all 3 methods. Its binding on Ru(10-10) has these doubts. The bound molecule comes within 2.4 Å of its periodic image, so its energy includes that contact. The program warned of the electronic state or energy of the bound molecule (unconfirmed state). Its binding on HfO₂ has these doubts. The face has rearranged under the bound molecule, in that 1 of its Hf–O bonds parted. The binding includes that, and no barrier to it was searched for. Its reaction on HfO₂ has these doubts. Another proposed path, which might be lower, came to nothing in DFT.", "r²SCAN+rVV10": 0.0, "rev-vdW-DF2": 0.0, "optB88-vdW": 0.0}, {"member": "bare RuO₂(110)", "note": "By r²SCAN+rVV10, on RuO₂(110) the precursor binds by 4.8 eV and stays, and is assumed to be taken up at every collision, which is an upper limit, as any barrier on its way in is left out. On HfO₂ the precursor is taken up by reacting (O–H* + Hf(NMe₂)₄ → O–Hf(NMe₂)₃* + HNMe₂), at about 10^4 s⁻¹. Its calculated uptake is within tenfold on the two by all 3 methods. It's over 1 s⁻¹ on both by all 3 methods. Its binding on HfO₂ has these doubts. The face has rearranged under the bound molecule, in that 1 of its Hf–O bonds parted. The binding includes that, and no barrier to it was searched for. Its reaction on HfO₂ has these doubts. Another proposed path, which might be lower, came to nothing in DFT.", "r²SCAN+rVV10": 0.0, "rev-vdW-DF2": 0.0, "optB88-vdW": 0.0}, {"member": "bare Ta(110)", "note": "By r²SCAN+rVV10, on Ta(110) the precursor binds by 3.5 eV and stays, and is assumed to be taken up at every collision, which is an upper limit, as any barrier on its way in is left out. On HfO₂ the precursor is taken up by reacting (O–H* + Hf(NMe₂)₄ → O–Hf(NMe₂)₃* + HNMe₂), at about 10^4 s⁻¹. Its calculated uptake is within tenfold on the two by all 3 methods. It's over 1 s⁻¹ on both by all 3 methods. Its binding on HfO₂ has these doubts. The face has rearranged under the bound molecule, in that 1 of its Hf–O bonds parted. The binding includes that, and no barrier to it was searched for. Its reaction on HfO₂ has these doubts. Another proposed path, which might be lower, came to nothing in DFT.", "r²SCAN+rVV10": 0.0, "rev-vdW-DF2": 0.0, "optB88-vdW": 0.0}, {"member": "bare TiC(100)", "note": "By r²SCAN+rVV10, on TiC(100) the precursor binds by 2.7 eV and stays, and is assumed to be taken up at every collision, which is an upper limit, as any barrier on its way in is left out. On HfO₂ the precursor is taken up by reacting (O–H* + Hf(NMe₂)₄ → O–Hf(NMe₂)₃* + HNMe₂), at about 10^4 s⁻¹. Its calculated uptake is within tenfold on the two by r²SCAN+rVV10, but left undecided between the two by rev-vdW-DF2 and optB88-vdW. It's over 1 s⁻¹ on both by r²SCAN+rVV10. Its binding on HfO₂ has these doubts. The face has rearranged under the bound molecule, in that 1 of its Hf–O bonds parted. The binding includes that, and no barrier to it was searched for. Its reaction on HfO₂ has these doubts. Another proposed path, which might be lower, came to nothing in DFT.", "r²SCAN+rVV10": 0.0}, {"member": "bare TiN(100)", "note": "By r²SCAN+rVV10, on TiN(100) the precursor binds by 3.0 eV and stays, and is assumed to be taken up at every collision, which is an upper limit, as any barrier on its way in is left out. On HfO₂ the precursor is taken up by reacting (O–H* + Hf(NMe₂)₄ → O–Hf(NMe₂)₃* + HNMe₂), at about 10^4 s⁻¹. Its calculated uptake is within tenfold on the two by all 3 methods. It's over 1 s⁻¹ on both by all 3 methods. Its binding on HfO₂ has these doubts. The face has rearranged under the bound molecule, in that 1 of its Hf–O bonds parted. The binding includes that, and no barrier to it was searched for. Its reaction on HfO₂ has these doubts. Another proposed path, which might be lower, came to nothing in DFT.", "r²SCAN+rVV10": 0.0, "rev-vdW-DF2": 0.0, "optB88-vdW": 0.0}, {"member": "bare W(110)", "note": "By r²SCAN+rVV10, on W(110) the precursor binds by 4.0 eV and stays, and is assumed to be taken up at every collision, which is an upper limit, as any barrier on its way in is left out. On HfO₂ the precursor is taken up by reacting (O–H* + Hf(NMe₂)₄ → O–Hf(NMe₂)₃* + HNMe₂), at about 10^4 s⁻¹. Its calculated uptake is within tenfold on the two by all 3 methods. It's over 1 s⁻¹ on both by all 3 methods. Its binding on HfO₂ has these doubts. The face has rearranged under the bound molecule, in that 1 of its Hf–O bonds parted. The binding includes that, and no barrier to it was searched for. Its reaction on HfO₂ has these doubts. Another proposed path, which might be lower, came to nothing in DFT.", "r²SCAN+rVV10": 0.0, "rev-vdW-DF2": 0.0, "optB88-vdW": 0.0}, {"member": "bare WC(0001), ending in W", "note": "By r²SCAN+rVV10, on WC(0001) the precursor binds by 4.0 eV and stays, and is assumed to be taken up at every collision, which is an upper limit, as any barrier on its way in is left out. On HfO₂ the precursor is taken up by reacting (O–H* + Hf(NMe₂)₄ → O–Hf(NMe₂)₃* + HNMe₂), at about 10^4 s⁻¹. Its calculated uptake is within tenfold on the two by all 3 methods. It's over 1 s⁻¹ on both by all 3 methods. Its binding on HfO₂ has these doubts. The face has rearranged under the bound molecule, in that 1 of its Hf–O bonds parted. The binding includes that, and no barrier to it was searched for. Its reaction on HfO₂ has these doubts. Another proposed path, which might be lower, came to nothing in DFT.", "r²SCAN+rVV10": 0.0, "rev-vdW-DF2": 0.0, "optB88-vdW": 0.0}, {"member": "bare cubic TaN(100), distorted", "note": "By r²SCAN+rVV10, on TaN(100) the precursor binds by 4.3 eV and stays, and is assumed to be taken up at every collision, which is an upper limit, as any barrier on its way in is left out. On TaN(100) the face has to rearrange to reach its bound state. On HfO₂ the precursor is taken up by reacting (O–H* + Hf(NMe₂)₄ → O–Hf(NMe₂)₃* + HNMe₂), at about 10^4 s⁻¹. Its calculated uptake is within tenfold on the two by all 3 methods. It's over 1 s⁻¹ on both by all 3 methods. Its binding on TaN(100) has these doubts. The face has rearranged under the bound molecule, in that 2 of its Ta–N bonds parted. The binding includes that, and no barrier to it was searched for. The single point of the bound molecule has a force of 0.12 eV/Å, where the run that made its structure had 0.02. That run had no spin, and the single point has moments. Its binding on HfO₂ has these doubts. The face has rearranged under the bound molecule, in that 1 of its Hf–O bonds parted. The binding includes that, and no barrier to it was searched for. Its reaction on HfO₂ has these doubts. Another proposed path, which might be lower, came to nothing in DFT. Our TaN(100) has only three planes, which may be too few. ", "r²SCAN+rVV10": 0.0, "rev-vdW-DF2": 0.0, "optB88-vdW": 0.0}, {"member": "bare tetragonal W₂N(001), of the β-Mo₂N type", "note": "By r²SCAN+rVV10, on W₂N(001) the precursor binds by 4.9 eV and stays, and is assumed to be taken up at every collision, which is an upper limit, as any barrier on its way in is left out. On HfO₂ the precursor is taken up by reacting (O–H* + Hf(NMe₂)₄ → O–Hf(NMe₂)₃* + HNMe₂), at about 10^4 s⁻¹. Its calculated uptake is within tenfold on the two by all 3 methods. It's over 1 s⁻¹ on both by all 3 methods. Its binding on HfO₂ has these doubts. The face has rearranged under the bound molecule, in that 1 of its Hf–O bonds parted. The binding includes that, and no barrier to it was searched for. Its reaction on HfO₂ has these doubts. Another proposed path, which might be lower, came to nothing in DFT.", "r²SCAN+rVV10": 0.0, "rev-vdW-DF2": 0.0, "optB88-vdW": 0.0}, {"member": "bare β-Mo₂N(001)", "note": "By r²SCAN+rVV10, on Mo₂N(001) the precursor binds by 4.1 eV and stays, and is assumed to be taken up at every collision, which is an upper limit, as any barrier on its way in is left out. On HfO₂ the precursor is taken up by reacting (O–H* + Hf(NMe₂)₄ → O–Hf(NMe₂)₃* + HNMe₂), at about 10^4 s⁻¹. Its calculated uptake is within tenfold on the two by all 3 methods. It's over 1 s⁻¹ on both by all 3 methods. Its binding on HfO₂ has these doubts. The face has rearranged under the bound molecule, in that 1 of its Hf–O bonds parted. The binding includes that, and no barrier to it was searched for. Its reaction on HfO₂ has these doubts. Another proposed path, which might be lower, came to nothing in DFT.", "r²SCAN+rVV10": 0.0, "rev-vdW-DF2": 0.0, "optB88-vdW": 0.0}]}, {"quantity": "the precursor's binding energy on the first clean surface less that on the second, in eV, which is negative where the first binds it more strongly", "methods_and_checks": ["Plane-wave PAW DFT, on periodic slabs. Learned potentials quenched any glass and proposed the poses and paths, and r²SCAN+rVV10 refined the lowest, so it gives the structures, bond lengths and charges. The other functionals' energies are single points on those structures, with hybrids only where the slab has a gap. A lower pose or path may exist, and only a few sorts of first reaction were searched. This method's transition states missed our check against measurements: r²SCAN+rVV10 put 18 of 19, mostly of small molecules on silicon and metals, lower against the gas than experiments do, and was off by 0.38 eV on average (76% of their mean size, or 3.7 decades in a rate at 250 °C), and rev-vdW-DF2 by 0.30 eV (59%). A second check judged r²SCAN+rVV10's mean errors by pass marks that we fixed beforehand. Its measurements are mostly of small molecules, and its desorptions mostly of weakly bound ones, near 200 K. The 55 free-energy barriers to desorption from metals were 22% off, mostly too high, which passes, but is no better than guessing one value for all (rev-vdW-DF2 was 30% off, mostly too low, and misses). Without Au and Ag r²SCAN+rVV10's error is 32%, which would miss. The 31 on bare oxides and graphite were 18% off, which passes (rev-vdW-DF2 was 29% off, and misses). The 20 prefactors of desorption were 1.5 decades off, mostly too high, which only just passes, but is no better than guessing one value for all. The 16 free-energy barriers to a first reaction on metals were 26% off, mostly too low, which misses (rev-vdW-DF2 was 26% off, mostly too low, and misses). The 14 free-energy barriers to a layer's decomposition on metals were 51% off, mostly too high, which misses, and is no better than guessing one value for all (rev-vdW-DF2 was 50% off, and misses). The worst was four times too high, in a perfect layer that left its fragments no free site, and 3 more layers gave no value. The 10 chances that a precursor reacts at a collision were 4.2 decades off, too high in 8, which misses, and is no better than guessing one value for all (rev-vdW-DF2 was 4.0 decades off, too high in 8, and misses). About half of those references are our estimates from the dose that saturates a face, whereas the calculation is for its best site. The 12 chances that H₂ or CH₄ reacts at a collision with a metal were 1.6 decades off, too high in 12, which passes (rev-vdW-DF2 was 1.0 decades off, too high in 10, and passes). The 43 full layers' densities were 27% off, which misses. On metals the outcome was right for 42 of 43 molecules that react on heating, and 18 of 27 that leave whole, which misses. Another 5 of its slowest cases hadn't ended. No rate was checked for a precursor of Mo, Ru or Hf, on a native oxide, or for any precursor on a layer. These are calculated steps on ideal slabs, and no forecast of whether or where a film grows, even where the methods agree. A rule that we built on such steps called 22 of 50 published cases of selective deposition rightly (44%), where always saying “no selectivity” gets 25."], "members": [{"member": "Ge(100)-(2×1), with one H on each dimer atom", "note": "Its binding on HfO₂ has these doubts. The face has rearranged under the bound molecule, in that 1 of its Hf–O bonds parted. The binding includes that, and no barrier to it was searched for. Our H-terminated Ge(100) is taken to keep all its H, but a dimer's loss of H₂ costs only 1.3 eV on average in r²SCAN+rVV10. So a hot face has some bare dimers, whose reactions are left out, and can outweigh those that are given.", "r²SCAN+rVV10": 1.49, "rev-vdW-DF2": 1.23, "optB88-vdW": 1.29, "HSE06-D3(BJ)": 1.33, "ωB97M-V": 1.43}, {"member": "Mo(110), with half a layer of O in threefold hollows (2×1)", "note": "Its binding on O-covered Mo has these doubts. The bound molecule has a bond far longer than in the gas (Hf–N, by 20%), so it's only loosely called whole. Its binding on HfO₂ has these doubts. The face has rearranged under the bound molecule, in that 1 of its Hf–O bonds parted. The binding includes that, and no barrier to it was searched for.", "r²SCAN+rVV10": -1.17, "rev-vdW-DF2": -0.94, "optB88-vdW": -0.91}, {"member": "Ru(0001), with a full layer of H in fcc hollows", "note": "Its binding on H-covered Ru has these doubts. A ligand's leaving with one of the face's H wasn't among the sorts that were searched, and its top might be lower. Its binding on HfO₂ has these doubts. The face has rearranged under the bound molecule, in that 1 of its Hf–O bonds parted. The binding includes that, and no barrier to it was searched for.", "r²SCAN+rVV10": 1.02, "rev-vdW-DF2": 0.92, "optB88-vdW": 0.95}, {"member": "Ru(0001), with a quarter layer of O in hcp hollows (2×2)", "note": "Its binding on O-covered Ru has these doubts. The bound molecule comes within 2.5 Å of its periodic image, so its energy includes that contact. Its binding on HfO₂ has these doubts. The face has rearranged under the bound molecule, in that 1 of its Hf–O bonds parted. The binding includes that, and no barrier to it was searched for.", "r²SCAN+rVV10": -1.04, "rev-vdW-DF2": -0.81, "optB88-vdW": -0.73}, {"member": "Si₀.₅Ge₀.₅(100), with OH on each dimer's Si and H on its Ge, on alternate sides of the row", "note": "Its binding on HfO₂ has these doubts. The face has rearranged under the bound molecule, in that 1 of its Hf–O bonds parted. The binding includes that, and no barrier to it was searched for.", "r²SCAN+rVV10": 1.05, "rev-vdW-DF2": 0.93, "optB88-vdW": 0.96, "HSE06-D3(BJ)": 1.03, "ωB97M-V": 1.03}, {"member": "Si₀.₅Ge₀.₅(100)-(2×1), with one H on each dimer atom", "note": "Its binding on HfO₂ has these doubts. The face has rearranged under the bound molecule, in that 1 of its Hf–O bonds parted. The binding includes that, and no barrier to it was searched for. Our H-terminated SiGe(100) is taken to keep all its H, but a dimer's loss of H₂ costs only 1.7 eV on average in r²SCAN+rVV10. So a hot face has some bare dimers, whose reactions are left out, and can outweigh those that are given.", "r²SCAN+rVV10": 1.5, "rev-vdW-DF2": 1.2, "optB88-vdW": 1.27, "HSE06-D3(BJ)": 1.35, "ωB97M-V": 1.43}, {"member": "TiN(111), with a full layer of F in the places of the next N", "note": "Its binding on HfO₂ has these doubts. The face has rearranged under the bound molecule, in that 1 of its Hf–O bonds parted. The binding includes that, and no barrier to it was searched for.", "r²SCAN+rVV10": 1.48, "rev-vdW-DF2": 1.28, "optB88-vdW": 1.2}, {"member": "TiN(111), with a full layer of NH in the places of the next N", "note": "Its binding on HfO₂ has these doubts. The face has rearranged under the bound molecule, in that 1 of its Hf–O bonds parted. The binding includes that, and no barrier to it was searched for.", "r²SCAN+rVV10": 1.25, "rev-vdW-DF2": 1.05, "optB88-vdW": 1.02}, {"member": "TiN(111), with a full layer of O in the places of the next N, and H on one O in three", "note": "Its binding on oxidised TiN has these doubts. The search for poses also met a reacted state (Hf(NMe₂)₄ → HfC₈H₂₄N₄(H₂)*, with what it took from the face in brackets) at about -3.7 eV in r²SCAN+rVV10, below the bound molecule and every product on the surface that is given. No path to it is given, so the molecule may be held more firmly than these values and rates suggest. The whole molecule has no bond to the face, but it also reacts there with no barrier, so this binding understates its affinity. Its binding on HfO₂ has these doubts. The face has rearranged under the bound molecule, in that 1 of its Hf–O bonds parted. The binding includes that, and no barrier to it was searched for. Our oxidised TiN ends in a closed, ordered layer, in which each O is bonded to three Ti, with no terminal OH or open Ti. In r²SCAN+rVV10 at 250 °C, eight inhibitors reacted 3 to 26 decades more slowly on it than on our amorphous TiO₂, so a real, disordered oxide on TiN may be far more reactive.", "r²SCAN+rVV10": 1.53, "rev-vdW-DF2": 1.29, "optB88-vdW": 1.35}, {"member": "W(110), with half a layer of O in threefold hollows (2×1)", "note": "Its binding on O-covered W has these doubts. The bound molecule has a bond far longer than in the gas (Hf–N, by 21%), so it's only loosely called whole. Its binding on HfO₂ has these doubts. The face has rearranged under the bound molecule, in that 1 of its Hf–O bonds parted. The binding includes that, and no barrier to it was searched for.", "r²SCAN+rVV10": -0.87, "rev-vdW-DF2": -0.63, "optB88-vdW": -0.58}, {"member": "a disordered RuO₂ layer on Ru(0001), with 3.8 OH per nm² (a model of ruthenium's native oxide)", "note": "Its binding on oxidised Ru has these doubts. The face has rearranged under the bound molecule, in that 1 of its Ru–O bonds parted. The binding includes that, and no barrier to it was searched for. In r²SCAN+rVV10 the sizes of the face's moments grow by 3 μB in all under the bound molecule, and the binding includes that change. The single point of the bound molecule has a force of 0.17 eV/Å, where the run that made its structure had 0.02. Its binding on HfO₂ has these doubts. The face has rearranged under the bound molecule, in that 1 of its Hf–O bonds parted. The binding includes that, and no barrier to it was searched for.", "r²SCAN+rVV10": -1.63, "rev-vdW-DF2": -1.18, "optB88-vdW": -1.25}, {"member": "amorphous MoO₃ with 4.1 OH per nm² (a model of molybdenum's native oxide)", "note": "Its binding on oxidised Mo has these doubts. In r²SCAN+rVV10 both the bound molecule and the face have gained spin, so an electron has probably moved between them, and the binding includes that. D3's coefficients for Mo switch near these structures, by a step of about 0.17 eV for each such atom, so HSE06-D3(BJ)'s values are less sure. Its binding on HfO₂ has these doubts. The face has rearranged under the bound molecule, in that 1 of its Hf–O bonds parted. The binding includes that, and no barrier to it was searched for.", "r²SCAN+rVV10": -0.01, "rev-vdW-DF2": 0.01, "optB88-vdW": -0.11, "HSE06-D3(BJ)": 0.02}, {"member": "amorphous WO₃ with 4.1 OH per nm² (a model of tungsten's native oxide)", "note": "Its binding on oxidised W has these doubts. D3's coefficients for W switch near these structures, by a step of about 0.13 eV for each such atom, so HSE06-D3(BJ)'s values are less sure. Its binding on HfO₂ has these doubts. The face has rearranged under the bound molecule, in that 1 of its Hf–O bonds parted. The binding includes that, and no barrier to it was searched for.", "r²SCAN+rVV10": 0.23, "rev-vdW-DF2": 0.2, "optB88-vdW": 0.1, "HSE06-D3(BJ)": 0.51}, {"member": "bare C54-TiSi₂(001)", "note": "Its binding on HfO₂ has these doubts. The face has rearranged under the bound molecule, in that 1 of its Hf–O bonds parted. The binding includes that, and no barrier to it was searched for.", "r²SCAN+rVV10": -1.29, "rev-vdW-DF2": -1.36, "optB88-vdW": -1.2}, {"member": "bare CoSi₂(111), ending in a Si–Co–Si trilayer", "note": "Its binding on HfO₂ has these doubts. The face has rearranged under the bound molecule, in that 1 of its Hf–O bonds parted. The binding includes that, and no barrier to it was searched for.", "r²SCAN+rVV10": -1.7, "rev-vdW-DF2": -1.32, "optB88-vdW": -0.94}, {"member": "bare Ir(111)", "note": "Its binding on HfO₂ has these doubts. The face has rearranged under the bound molecule, in that 1 of its Hf–O bonds parted. The binding includes that, and no barrier to it was searched for.", "r²SCAN+rVV10": -1.92, "rev-vdW-DF2": -1.54, "optB88-vdW": -1.37}, {"member": "bare Mo(110)", "note": "Its binding on HfO₂ has these doubts. The face has rearranged under the bound molecule, in that 1 of its Hf–O bonds parted. The binding includes that, and no barrier to it was searched for.", "r²SCAN+rVV10": -1.53, "rev-vdW-DF2": -1.41, "optB88-vdW": -1.12}, {"member": "bare NiAl(110)", "note": "Its binding on NiAl(110) has these doubts. The bound molecule comes within 2.1 Å of its periodic image, so its energy includes that contact. Its binding on HfO₂ has these doubts. The face has rearranged under the bound molecule, in that 1 of its Hf–O bonds parted. The binding includes that, and no barrier to it was searched for.", "r²SCAN+rVV10": -0.25, "rev-vdW-DF2": -0.3, "optB88-vdW": -0.23}, {"member": "bare NiSi(010), in the setting Pnma, whose b is the shortest axis", "note": "Its binding on NiSi(010) has these doubts. The bound molecule comes within 2.1 Å of its periodic image, so its energy includes that contact. Its binding on HfO₂ has these doubts. The face has rearranged under the bound molecule, in that 1 of its Hf–O bonds parted. The binding includes that, and no barrier to it was searched for.", "r²SCAN+rVV10": -1.48, "rev-vdW-DF2": -1.21, "optB88-vdW": -1.0}, {"member": "bare Pt(111)", "note": "Its binding on Pt(111) has these doubts. The program warned of the electronic state or energy of the bound molecule (unconfirmed nonmagnetic state). Its binding on HfO₂ has these doubts. The face has rearranged under the bound molecule, in that 1 of its Hf–O bonds parted. The binding includes that, and no barrier to it was searched for.", "r²SCAN+rVV10": -2.08, "rev-vdW-DF2": -1.65, "optB88-vdW": -1.52}, {"member": "bare Rh(111)", "note": "Its binding on Rh(111) has these doubts. The bound molecule comes within 2.8 Å of its periodic image, so its energy includes that contact. Its binding on HfO₂ has these doubts. The face has rearranged under the bound molecule, in that 1 of its Hf–O bonds parted. The binding includes that, and no barrier to it was searched for.", "r²SCAN+rVV10": -1.88, "rev-vdW-DF2": -1.44, "optB88-vdW": -1.19}, {"member": "bare Ru(0001)", "note": "Its binding on Ru(0001) has these doubts. The bound molecule comes within 2.8 Å of its periodic image, so its energy includes that contact. Its binding on HfO₂ has these doubts. The face has rearranged under the bound molecule, in that 1 of its Hf–O bonds parted. The binding includes that, and no barrier to it was searched for.", "r²SCAN+rVV10": -1.81, "rev-vdW-DF2": -1.4, "optB88-vdW": -1.08}, {"member": "bare Ru(10-10)", "note": "Its binding on Ru(10-10) has these doubts. The bound molecule comes within 2.4 Å of its periodic image, so its energy includes that contact. The program warned of the electronic state or energy of the bound molecule (unconfirmed state). Its binding on HfO₂ has these doubts. The face has rearranged under the bound molecule, in that 1 of its Hf–O bonds parted. The binding includes that, and no barrier to it was searched for.", "r²SCAN+rVV10": -2.45, "rev-vdW-DF2": -2.28, "optB88-vdW": -2.0}, {"member": "bare RuO₂(110)", "note": "Its binding on HfO₂ has these doubts. The face has rearranged under the bound molecule, in that 1 of its Hf–O bonds parted. The binding includes that, and no barrier to it was searched for.", "r²SCAN+rVV10": -2.6, "rev-vdW-DF2": -2.23, "optB88-vdW": -2.29}, {"member": "bare Ta(110)", "note": "Its binding on HfO₂ has these doubts. The face has rearranged under the bound molecule, in that 1 of its Hf–O bonds parted. The binding includes that, and no barrier to it was searched for.", "r²SCAN+rVV10": -1.33, "rev-vdW-DF2": -1.02, "optB88-vdW": -0.77}, {"member": "bare TiC(100)", "note": "Its binding on HfO₂ has these doubts. The face has rearranged under the bound molecule, in that 1 of its Hf–O bonds parted. The binding includes that, and no barrier to it was searched for.", "r²SCAN+rVV10": -0.47, "rev-vdW-DF2": -0.48, "optB88-vdW": -0.41}, {"member": "bare TiN(100)", "note": "Its binding on HfO₂ has these doubts. The face has rearranged under the bound molecule, in that 1 of its Hf–O bonds parted. The binding includes that, and no barrier to it was searched for.", "r²SCAN+rVV10": -0.85, "rev-vdW-DF2": -0.68, "optB88-vdW": -0.67}, {"member": "bare W(110)", "note": "Its binding on HfO₂ has these doubts. The face has rearranged under the bound molecule, in that 1 of its Hf–O bonds parted. The binding includes that, and no barrier to it was searched for.", "r²SCAN+rVV10": -1.83, "rev-vdW-DF2": -1.58, "optB88-vdW": -1.22}, {"member": "bare WC(0001), ending in W", "note": "Its binding on HfO₂ has these doubts. The face has rearranged under the bound molecule, in that 1 of its Hf–O bonds parted. The binding includes that, and no barrier to it was searched for.", "r²SCAN+rVV10": -1.8, "rev-vdW-DF2": -1.76, "optB88-vdW": -1.46}, {"member": "bare cubic TaN(100), distorted", "note": "Its binding on TaN(100) has these doubts. The face has rearranged under the bound molecule, in that 2 of its Ta–N bonds parted. The binding includes that, and no barrier to it was searched for. The single point of the bound molecule has a force of 0.12 eV/Å, where the run that made its structure had 0.02. That run had no spin, and the single point has moments. Its binding on HfO₂ has these doubts. The face has rearranged under the bound molecule, in that 1 of its Hf–O bonds parted. The binding includes that, and no barrier to it was searched for. Our TaN(100) has only three planes, which may be too few. ", "r²SCAN+rVV10": -2.16, "rev-vdW-DF2": -1.57, "optB88-vdW": -1.61}, {"member": "bare tetragonal W₂N(001), of the β-Mo₂N type", "note": "Its binding on HfO₂ has these doubts. The face has rearranged under the bound molecule, in that 1 of its Hf–O bonds parted. The binding includes that, and no barrier to it was searched for.", "r²SCAN+rVV10": -2.69, "rev-vdW-DF2": -2.25, "optB88-vdW": -1.99}, {"member": "bare β-Mo₂N(001)", "note": "Its binding on HfO₂ has these doubts. The face has rearranged under the bound molecule, in that 1 of its Hf–O bonds parted. The binding includes that, and no barrier to it was searched for.", "r²SCAN+rVV10": -1.94, "rev-vdW-DF2": -1.68, "optB88-vdW": -1.49}]}]}